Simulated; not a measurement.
{"step": "Ir(CH2CHCHCH)* → Ir* + CH2CHCHCH*", "face": "Ir(100)", "about": "Part of a network of reactions for the thermal atomic layer deposition of Ir on itself. The slab was cut from the crystal at rev-vdW-DF2's lattice (a = 3.859 Å), and is 7.7 Å thick, with its lowest 60% of atoms held. In rev-vdW-DF2 its surface energy is 22% above that of the lowest face that was tried, (111). In rev-vdW-DF2's tests of this slab with Cl, CO and an adatom, a finer k-mesh than the energies' moved an energy of adsorption by up to 0.009 eV (0.5%), a wider cell (where the site was the same) by 0.02 eV (0.9%), and more held layers by 0.06 eV (3.3%), where the percentages are of those energies' mean size. This face is as it was cut. A real clean Ir(100) takes on a denser, nearly hexagonal top layer, which many adsorbates undo, and which wasn't calculated.", "method": "Plane-wave PAW DFT in our DFT code. rev-vdW-DF2 made the structures and vibrations, from starts that learned potentials proposed, and r²SCAN+rVV10, optB88-vdW and RPBE are single points on those structures. optB88-vdW is close kin to rev-vdW-DF2, so their agreement shows little, and RPBE has no dispersion, so it binds large fragments too weakly. A star marks what is adsorbed. Each fragment is alone in its cell on a clean face, where a film that grows is crowded and rough. Energies are electronic, with no zero-point energy unless they say so. The slab is Ir80, with its lowest 48 atoms held, in a cell of 1.19 nm² by 25 Å, with a dipole correction. Its k-mesh is 2×2 shifted for structures and 3×3 shifted for energies, which are extrapolated from a Gaussian smearing of 0.2 eV. Each energy had a search for lower electronic states. rev-vdW-DF2's also tested for a magnet, and the other methods have spin only where it found one. Wavenumbers are with the slab held still, so by the reduced mass the stretch of a bond to one of its atoms is too low, by up to about half where that atom is much the lighter. Reactants and products are each at their lowest found, and apart, from runs that aren't among those timed here. Atoms count as bonded within 1.22 times the sum of their covalent radii plus 0.1 Å, and hollows of different stacking aren't told apart.", "search": "The learned potential PET-MAD began 32 scans, and refined the lowest, which it also tried at 24 other places. Another learned potential climbed from 32 copies of the lowest tops. DFT tried 3 of the lowest paths, and a lower one may exist. Moves between sites and conformers are taken to be faster than the step. One calculator jumped between all these structures, which is the likely cause of any warning on its trajectory's energy.", "known_errors": ["Against 15 barriers of small molecules on Ru, Rh, Ir and NiAl, derived from measurements (three are those of functionals that match molecular beams, one of them RPBE), the mean absolute error was 0.41 eV (46% of the mean size) in rev-vdW-DF2, 0.50 (55%) in r²SCAN+rVV10, 0.35 (39%) in optB88-vdW and 0.16 (18%) in RPBE. On average rev-vdW-DF2 put the 7 from the gas 0.56 eV (77%) too low, the 5 splittings on the surface 0.29 eV (31%) too low and the 3 recombinations 0.28 eV (22%) too high. In rev-vdW-DF2, 29 differences between them of over 0.2 eV (0.87 on average) were 58% off, and 86% had the right sign. So rev-vdW-DF2 missed our pass mark (0.2 eV and 25%, with differences under 50% off and 85% right in sign). RPBE met it. Trends between faces are barely tested. No measured case had a halogen, a precursor or a large ligand, or was on Mo or a silicide.", "In all 26 whole reactions that were checked against tabulated enthalpies (of metal halides, carbonyls and RuO₄), all four methods put the way from the gaseous precursor to the film too far uphill, by a mean 1.6 to 1.9 eV a molecule (47% to 57% of the mean size). Their spread doesn't show this error, and how it's shared among the steps is unknown.", "A random 162 steps were searched again on PET-MAD alone, about three times as hard and from another seed. In rev-vdW-DF2 its top was over 0.1 eV lower (about 14% of a typical barrier) in 24, and that much higher in 11. Only 10 of the lower ones were converged saddles that lead to the products, and those were at most 0.5 eV lower.", "As a test of the program alone, VASP made r²SCAN+rVV10 single points on the same structures for 1099 steps of smaller fragments without spin. Its barriers differed from our DFT code's by a mean 0.004 eV (0.6% of their mean size), and by at most 0.03."], "outcome": "The top is a saddle that was converged on DFT's forces, with a negative curvature along its mode. DFT relaxations from its two sides gave the structures before and after it. Those could stop at 0.05 eV/Å, so either may be a shelf and no true minimum.", "top_above_the_reactants_eV": {"rev-vdW-DF2": 0.71, "r²SCAN+rVV10": 0.74, "optB88-vdW": 0.69, "RPBE": 0.86, "range": "0.17 eV, 23% of their mean size (0.05 eV without RPBE)"}, "reaction_energy_eV": {"rev-vdW-DF2": -0.21, "r²SCAN+rVV10": -0.21, "optB88-vdW": -0.25, "RPBE": -0.1, "range": "0.15 eV, 78% of their mean size (0.04 eV without RPBE)", "signs": "agree"}, "rates": {"about": "By transition-state theory, at kT/h over the highest in free energy of the top and the two sides, with no tunnelling, diffusion or count of equivalent paths. Where two fragments meet, a constant is per site, and is to be multiplied by both coverages. The adsorbate's atoms vibrate harmonically on a rigid slab, with imaginary modes and those under 50 cm⁻¹ raised to that, which understates the entropy of what is loosely bound.", "°C": [200, 300, 400], "forward": {"rev-vdW-DF2_zero_point_change_to_the_top_eV": -0.01, "rev-vdW-DF2_prefactor_over_the_top_at_300_°C_per_s": "1.1e+13", "log10_rate_constant_per_s": {"rev-vdW-DF2": [5.4, 6.8, 7.7], "r²SCAN+rVV10": [5.1, 6.5, 7.5], "optB88-vdW": [5.7, 7.0, 7.9], "RPBE": [3.9, 5.5, 6.6], "range": [1.8, 1.5, 1.3], "range_without_RPBE": [0.6, 0.5, 0.4]}}, "backward": {"rev-vdW-DF2_zero_point_change_to_the_top_eV": -0.04, "rev-vdW-DF2_prefactor_over_the_top_at_300_°C_per_s": "1.4e+13", "log10_rate_constant_per_s": {"rev-vdW-DF2": [3.6, 5.3, 6.5], "r²SCAN+rVV10": [3.3, 5.1, 6.3], "optB88-vdW": [3.5, 5.2, 6.4], "RPBE": [3.2, 5.0, 6.2], "range": [0.4, 0.3, 0.3], "range_without_RPBE": [0.3, 0.2, 0.2]}}}, "in_rev-vdW-DF2": {"apart": {"Ir(CH2CHCHCH)*": "Ir to 4 Ir; C to 2 Ir; C to 1 Ir", "Ir*": "Ir to 4 Ir", "CH2CHCHCH*": "C to 2 Ir; C to 1 Ir (×3)"}, "along_the_path": {"before": {"eV_against_the_top_on_the_structures_mesh": -0.33, "parting_Ir1–C2_Å": 2.07, "bonded": "Ir to 4 Ir; C to 1 Ir (×4)"}, "top": {"eV_against_the_top_on_the_structures_mesh": 0.0, "parting_Ir1–C2_Å": 2.57, "bonded": "Ir to 4 Ir; C to 1 Ir (×4)"}, "after": {"eV_against_the_top_on_the_structures_mesh": -0.41, "parting_Ir1–C2_Å": 3.34, "bonded": "Ir to 4 Ir; C to 2 Ir; C to 1 Ir (×3)"}}, "at_the_top": {"bonds_to_the_slab_Å": {"Ir1–Ir(s)": [2.52, 2.54, 2.57, 2.64], "C2–Ir(s)": [2.03], "C4–Ir(s)": [2.21], "C6–Ir(s)": [2.14], "C8–Ir(s)": [2.24]}, "own_bonds_Å": {"C2–C4": 1.45, "C4–C6": 1.48, "C6–C8": 1.43}, "bader_charge_e": -0.3, "bader_charges_e": {"Ir1": -0.06, "C2": -0.24, "C4": -0.08, "C6": -0.07, "C8": -0.14}, "work_function_eV": {"clean": 5.81, "with_it": 4.91}, "d_band_centre_of_the_bonded_atoms_when_clean_eV": -2.02, "largest_move_of_a_slab_atom_Å": 0.13, "wavenumbers_cm-1": "268i 74 89 103 145 149 278 338 388 502 513 551 738 761 836 860 900 942 1051 1148 1153 1192 1265 1347 1411 2957 2958 2990 3004 3111", "structure_Å": "Ir1 0.00 0.00 1.71; C2 2.20 1.32 1.89; H3 2.04 2.23 2.49; C4 3.46 0.66 2.14; H5 4.11 1.17 2.87; C6 3.62 -0.81 2.13; H7 2.79 -1.40 2.54; C8 4.92 -1.42 2.14; H9 5.80 -0.76 2.27; H10 5.03 -2.42 2.54; Ir(s) -1.48 -1.43 0.06; Ir(s) -1.46 1.33 0.06; Ir(s) 1.23 -1.45 0.04; Ir(s) 1.28 1.43 0.08; Ir(s) 4.01 1.35 0.11; Ir(s) 3.97 -1.43 0.11"}}, "run_times": ["a search for a fragment's poses with the learned potential PET-MAD (90 atoms): 1,295 s on 16 vCPUs (Intel Xeon).", "a search for a step's saddles with the learned potential PET-MAD (90 atoms): 2,806 s on 16 vCPUs (Intel Xeon).", "rev-vdW-DF2 search for a saddle and its ends in our DFT code, with the learned potential PET-MAD choosing the steps, 2 runs (90 atoms): 637 to 1,240 s each on 16 vCPUs (Intel Xeon).", "rev-vdW-DF2 relaxation of a slab in our DFT code (80 atoms): 58 s on 16 vCPUs (Intel Xeon).", "rev-vdW-DF2 single point on a slab in our DFT code, with a search for lower electronic states, 3 runs (80 to 90 atoms): 29 to 727 s each on 16 vCPUs (AMD EPYC, Intel Xeon).", "r²SCAN+rVV10 single point on a slab in our DFT code, with a search for lower electronic states, 2 runs (80 to 90 atoms): 193 to 272 s each on 16 vCPUs (AMD EPYC).", "optB88-vdW single point on a slab in our DFT code, with a search for lower electronic states, 2 runs (80 to 90 atoms): 49 to 257 s each on 16 vCPUs (AMD EPYC, Intel Xeon).", "RPBE single point on a slab in our DFT code, with a search for lower electronic states, 2 runs (80 to 90 atoms): 56 to 105 s each on 16 vCPUs (AMD EPYC).", "searches for saddles and their ends with a learned potential, and not DFT (90 atoms): 22 s on one shared H100.", "rev-vdW-DF2 force constants of an adsorbate by finite differences in our DFT code, 2 runs (90 atoms): 951 to 1,190 s each on 16 vCPUs (AMD EPYC, Intel Xeon)."]}